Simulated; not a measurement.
{"formula": "TiZn", "space_group": "Pmma", "property": "electric field gradients and quadrupole couplings", "method": {"name": "r²SCAN", "program": "dft", "known_error": "In our tests on 74 crystals, none a known magnet or with a U, 83 quadrupole couplings lay typically 10% from the measured ones, but small ones can be far off, and in four salts with nearly degenerate d orbitals Fe's Mössbauer splittings were mostly 1.6 to 3 times too large."}, "notes": ["The gradients are for atoms at rest. Vzz is the tensor's principal value of largest size. A coupling is the size of eQVzz/h, for the isotope's tabulated quadrupole moment Q (Stone, IAEA, INDC(NDS)-0833, 2021).", "The gradients are those of the magnetic state, whose order, uneven filling of the orbitals or slight distortion can give a site a gradient or an asymmetry that the structure's symmetry forbids. Where it makes a site's atoms differ, the largest is given. An NQR line leaves out the hyperfine field of that order, which would split it.", "The remaining notes are on the crystal's structure and ground state.", "r²SCAN can give a metal moments that are too large, or that the real one lacks, and can choose the wrong order."], "caution": "Some of these results are doubtful; see the notes after them.", "structure": {"cell": {"a": 4.458, "b": 2.929, "c": 4.742}, "sites": [["Ti", "2e", 0.25, 0, 0.1786], ["Zn", "2f", 0.25, 0.5, 0.6717]], "relaxed_in": "r²SCAN", "starting_structure": "a calculated one from the Open Quantum Materials Database"}, "values": {"sites": {"Ti": {"Vzz_1e21_V_per_m2": -1.56, "asymmetry": 0.11, "isotope": "49Ti", "quadrupole_coupling_size_MHz": 9.3, "highest_NQR_line_MHz": 1.99}, "Zn": {"Vzz_1e21_V_per_m2": 2.05, "asymmetry": 0.56, "Vzz_axis": "along b (towards a neighbouring Zn)", "isotope": "67Zn", "quadrupole_coupling_size_MHz": 6.04, "highest_NQR_line_MHz": 1.72}}}, "ground_state": {"method": "r²SCAN", "program": "dft", "energy_above_hull_meV_per_atom": 25, "magnetic_order": "antiferromagnetic"}, "notes_on_the_results": {"notes": ["At Ti, a coarser mesh of k-points may change the gradient by up to a quarter, or by 0.04 × 10²¹ V/m² where it is small.", "The remaining notes are on the crystal's structure and ground state.", "The crystal lies 25 meV per atom above another structure of this formula, one built by analogy with a form of TiHg, in space group P4/mmm."]}, "run_times": {"this_property": ["r²SCAN single point with electric field gradients, 2 runs (8 atoms, spin-polarised): 38 s (1,500 k-points) and 77 s (3,120 k-points) on 16 vCPUs (Intel Xeon)."]}}